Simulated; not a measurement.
{"formula": "CuPtRhS4", "space_group": "Imma", "property": "large polarons", "method": {"name": "r²SCAN, by Fröhlich's model and Feynman's solution of it, from the band masses, the Born charges and the vibrations at Γ", "program": "dft", "known_error": "In our tests on six simple semiconductors and halides, the electrons' coupling lay within 20% of the value that follows from measurements in five (listed by Devreese, arXiv:cond-mat/0004497) and was half of it in CuCl (whose measured phonon we took from memory), and holes, edges of d or f bands and compounds of Pb, Bi or Po weren't tested."}, "notes": ["Spin–orbit coupling is left out. Where an edge is made of the levels of Pt, other than s levels, it can change that carrier's mass severalfold, and the other values change with the mass.", "Masses are in electron masses, at the polar phonons' energy from each band edge, and α is the Fröhlich coupling. The model leaves out short-range forces, which can trap a carrier whatever its α.", "Here k is in the reciprocal vectors of the cell that is given.", "The remaining notes are on the crystal's structure and ground state.", "r²SCAN puts Cu's and Ag's filled d levels too high, so such a compound's gap is typically 0.6 to 1.1 eV too narrow, and can close."], "caution": "Some of these results are doubtful; see the notes after them.", "values": {"electron_frohlich_coupling": null, "electron_polaron_binding_meV": null, "electron_polaron_mass_m_e": null, "hole_frohlich_coupling": null, "hole_polaron_binding_meV": null, "hole_polaron_mass_m_e": null, "mean_longitudinal_polar_phonon_meV": 39}, "structure": {"cell": {"a": 6.953, "b": 7.032, "c": 9.889}, "sites": [["Cu", "4e", 0, 0.25, 0.6298], ["Pt", "4a", 0, 0, 0], ["Rh", "4c", 0.25, 0.25, 0.25], ["S", "8h", 0, 0.021, 0.2415], ["S", "8i", 0.2326, 0.25, 0.0107]], "relaxed_in": "r²SCAN", "starting_structure": "a calculated one from the Alexandria database"}, "ground_state": {"method": "r²SCAN", "program": "dft", "energy_above_hull_meV_per_atom": 0, "magnetic_order": "none"}, "notes_on_the_results": {"notes": ["ε∞ is 14.86 and ε₀ is 15.1, and 1/ε∞ − 1/ε₀, as a mean over directions, is 0.00125. The longitudinal polar modes that screen most lie between 25 and 47 meV.", "Electrons, at a point near k = (0.52, 0.43, 0): the conductivity mass is 0.46, and α uses ⟨√m⟩² = 0.47. Summed over the polar modes, α is 0.02, and with a mean phonon of 39 meV the length √(ħ/2mω) is 14.5 Å. The polaron is bound by 0.62 meV, and its mass is 0.46. None of these numbers for the electrons counts as a value, since in r²SCAN another valley at the zone-boundary point k = (0, 0, 1), or a flat stretch of the band, lies within 0.05 eV of their edge, and the model leaves that out.", "Holes, at a point near k = (0.33, 0.35, 0.45): the conductivity mass is 1.6, and α uses ⟨√m⟩² = 2.1. Summed over the polar modes, α is 0.03, and with a mean phonon of 39 meV the length √(ħ/2mω) is 6.8 Å. The polaron is bound by 1.4 meV, and its mass is 1.6. With the band's anisotropy, the coupling is taken to add to the polaron's mass as α = 0.04 would in a round band. By direction and band, the masses run from about 0.73 to 5.7 or more, so one mass stands for them only roughly. None of these numbers for the holes counts as a value, since in r²SCAN another valley at a point near k = (0.53, 0, 0), or a flat stretch of the band, lies within 0.05 eV of their edge, and the model leaves that out.", "With so narrow a calculated gap, ε∞ and a light band's mass can be far off, and the polarons' values with them."]}, "run_times": {"this_property": ["r²SCAN DFPT Γ-point phonons, permittivity and Born charges with their ground state (14 atoms, 192 k-points, further k-points of its own for the field's response): 1.8 min on 16 vCPUs (Intel Xeon).", "r²SCAN single point with band energies, 2 runs (14 atoms, 5×5×5 k-mesh, bands at 393 k-points): 24 to 36 s each on 16 vCPUs (Intel Xeon).", "r²SCAN single point with band energies, 5 runs (14 atoms, 5×5×5 k-mesh): from 16 s (bands at 4 k-points) to 17 s (bands at 17 k-points) on 4 vCPUs, summing to 84 s.", "Together these used 50 vCPU-minutes."]}}